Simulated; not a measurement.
{"formula": "Al4SiO8", "space_group": "C2/m", "property": "point defect", "of": {"defect": "B on Si's site"}, "method": {"name": "r²SCAN supercell at one k-point, searched from several starting structures in PBEsol, corrected for its size, and set against HSE06's band edges", "program": "VASP 6.6.1, with our DFT code for the band edges and the permittivity, and pydefect 0.10.1 for the correction", "known_error": "Twenty-four acceptors' levels were 0.26 eV from measured ones on average, and mostly too deep, and localised holes were up to 0.8 eV too deep; formation energies were 0.5 eV off for Schottky and Frenkel pairs, nearly all in halides, and a like calculation of neutral oxygen vacancies was 0.8 eV off."}, "notes": ["Charges from +3 to −1 were calculated, in a supercell of 104 atoms whose images lie 10.7 Å apart. There, at one mean-value k-point, away from Γ, VASP relaxed 19 defect structures with PBEsol, and then, with r²SCAN, the best at each charge that the defect held. A relaxation stops, often at its first step in the second functional, once it is predicted to gain under 4 meV more in the first or 8 meV in the second, and that gain is counted. One that runs out of steps may have up to 50 meV left. The size correction (after Kumagai and Oba) uses a static permittivity of 7.1 to 10.0 by axis.", "The remaining notes are on the crystal's structure and ground state.", "The gap in r²SCAN is typically 20 to 30% too narrow, by our tests."], "caution": "Some of these results are doubtful; see the notes after them.", "values": {"host_band_gap_eV": 6.63, "stable_charges": [1, 0, -1], "transition_levels": [{"charges": "+1/0", "above_valence_band_eV": null, "below_conduction_band_eV": null}, {"charges": "0/-1", "above_valence_band_eV": 2.21, "below_conduction_band_eV": 4.42, "kind": "hole localised at the defect"}], "formation_energy_with_fermi_level_at_valence_band_top_eV": {"+1": 2.24, "0": 2.93, "-1": 5.13}, "formation_energy_with_fermi_level_in_mid_gap_eV": 1.82, "growth_for_these_energies": {"favours_the_defect": "most", "chemical_potentials_from_elements_at_0_K_eV": {"B": -5.05, "Si": -6.91}, "in_equilibrium_with": ["the phases into which the crystal would decompose, in its place", "O₂ gas at 1000 K and 1 bar", "solid Al₂O₃ from the Materials Project", "solid Al₂SiO₅ from the Materials Project", "solid Al₇Si₃O₁₅(BO₃) from the Materials Project"]}, "unpaired_electrons": {"+1": 0, "0": 1, "-1": 0}, "capture_of_a_carrier": {"charge_before": 0, "captures": "electron", "zero_phonon_line_eV": 4.42, "relaxation_energy_eV": 1.4, "mean_phonon_energy_meV": 86, "huang_rhys_factor": 16.2, "classical_barrier_to_nonradiative_capture_eV": 1.63, "emission_peak_if_radiative_eV": 3.02, "emission_width_at_300_K_eV": 0.85}}, "structure": {"cell": {"a": 11.779, "b": 2.854, "c": 9.036, "beta": 125.56}, "sites": [["Al", "4i", 0.2415, 0, 0.6399], ["Al", "4i", 0.4611, 0, 0.2804], ["Si", "2a", 0, 0, 0], ["O", "4i", 0.1116, 0, 0.6974], ["O", "4i", 0.1577, 0, 0.2116], ["O", "4i", 0.3558, 0, 0.5391], ["O", "4i", 0.4427, 0, 0.0728]], "relaxed_in": "r²SCAN", "starting_structure": "a calculated one from the Open Quantum Materials Database"}, "ground_state": {"method": "r²SCAN", "program": "our DFT code", "energy_above_hull_meV_per_atom": 61, "magnetic_order": "none"}, "notes_on_the_results": {"notes": ["Aligned by the mean electrostatic potential, HSE06's valence-band top lies 0.94 eV below r²SCAN's, and its conduction-band bottom 0.15 eV above r²SCAN's, whose gap is 5.54 eV with the supercell's settings. Unless it is said below, a deep level stays put while those edges move, so its depth changes by that edge's shift.", "The level (+1/0) isn't settled, since if the localised hole comes out too deep, it comes out too near the valence band. The crossing (+1/−1) doesn't depend on that, and lies 1.45 eV above the valence-band top. At the level (0/−1) the hole is localised on a single O (one with 1 Al and 1 Si neighbours). Its energy is taken from the orbital that it empties, in the distorted cell with that orbital filled, since r²SCAN would spread it out, and moves with the valence-band top from r²SCAN to HSE06.", "At a charge of −1, it has 4 O at 1.53 Å, where Si had 6 O at 1.72 to 1.86 Å (of which 2 O are now 2.75 Å away), and lies 0.6 Å off the site. At a charge of +1, it has 4 O at 1.42 to 1.53 Å, where Si had 6 O at 1.72 to 1.86 Å (of which 2 O are now 2.39 to 2.91 Å away), and lies 0.7 Å off the site, and one O atom has moved 1.1 Å towards the defect's site, and two O have formed a bond of 1.48 Å. At a charge of 0 the defect has the localised hole. 79% of its orbital is on one O, with 7% on another O nearby. The first O's bond to Al, of 1.68 Å, lengthens by 0.10 Å, and its bond to Si, of 1.68 Å, lengthens by 0.14 Å.", "These energies put the crystal 61 meV per atom above its competing phases of other formulas, so it is taken as level with them, which narrows the chemical potentials' range or fixes them.", "At a charge of 0 the defect can capture an electron from the conduction-band bottom, which frees 4.42 eV. The atoms then move, by 1.4 amu^½ Å in mass-weighted distance, and give 1.40 eV to phonons, so the emission peaks at 3.02 eV. Of that relaxation, 0.42 eV is the correction for the cell's size, mostly for the ions' polarisation beyond it. The motion and its forces are only those within the cell. By the forces that set off that motion, the phonons' mean energy is 86 meV, and so the Huang–Rhys factor is 16. That makes the band 0.82 eV wide at half its height in the cold, and 0.85 eV at 300 K. The two states' parabolas cross 1.6 eV up, which is the classical barrier to capture without light. Any error in HSE06's gap passes into these energies. Stiff modes rule the phonons' mean energy, so the Huang–Rhys factor is a lower bound. In our tests in GaN, this method's emission peaks were 0.15 to 0.9 eV too low.", "By this method a hole also traps itself in the perfect crystal, by 0.79 eV, so no more than the rest of its depth binds it to the defect.", "These numbers aren't settled, and are only for information. Counted from the valence-band top, the runs put the level (+1/0) at 0.69 eV.", "O₂ is taken as no richer than at 1000 K and 1 bar, and all else is at 0 K. With the Fermi level less than 1.50 eV below the conduction-band bottom its energy is below zero, so it would form until it had pushed the Fermi level back. No growth is in equilibrium with so unstable a crystal. Its own atoms' chemical potentials are on average 0.06 eV higher than those that are used, and one element's may be many times that, which would shift the formation energies, but not the levels.", "The charge 0 may not be stable, since its hole moves with a band edge that may lie far beyond HSE06's. This B has no valence electron left to give once the defect's charge is −1, so at +1 the further holes are on the host's atoms. Only the nearest neighbours are listed, so longer bonds may be left out. HSE06 often makes so wide a gap too narrow, by a few tenths of an eV or, in the widest, by over 2 eV, so levels may lie further from one edge or both than is given, and one just inside the true gap may be missed. The edges' error also passes into the formation energies of charged states, and of those with a shallow or localised carrier."]}, "run_times": {"this_property": ["Our DFT code, r²SCAN single point (13 atoms, 80 k-points): 5 s on 4 vCPUs (Intel Xeon 6975P-C).", "Our DFT code, HSE06 single point with band energies (13 atoms, 48 k-points, bands at 1 k-point): 3.9 min on 16 vCPUs (AMD EPYC).", "Our DFT code, r²SCAN single point with band energies (13 atoms, 144 k-points, bands at 4 k-points): 7 s on 4 vCPUs (AMD EPYC).", "Our DFT code, r²SCAN DFPT Γ-point phonons, permittivity and Born charges with their ground state (13 atoms, 80 k-points, further k-points of its own for the field's response): 16 s on 16 vCPUs (AMD EPYC).", "pydefect, finite-size charge corrections, 24 runs: 2 to 3 s each on 4 vCPUs, summing to 55 s.", "Its runs, timed or not, include those on the perfect crystal, and any on an element, but not those behind its hull of competing phases."]}}